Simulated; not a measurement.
{"step": "Al(dmap)Cl* → AlCl* + dmap*", "abbreviations": {"dmap": "1-dimethylamino-2-propoxide, C5H12NO"}, "face": "Ni₂Al₃(10-11)", "about": "Part of a network of reactions for the thermal atomic layer deposition of Ni2Al3 on itself. The slab was cut from the crystal at rev-vdW-DF2's lattice (a = 4.023, c = 4.895 Å), and is 8.5 Å thick, with its lowest 56% of atoms held and Al outermost. In rev-vdW-DF2 it had the lowest surface energy of 27 endings of 9 low-index faces that aren't polar, each in its smallest cell, at chemical potentials midway between those of the film's equilibria with its two neighbouring solids. In rev-vdW-DF2's tests of this slab with Cl, CO and an adatom, a finer k-mesh than the energies' moved an energy of adsorption by up to 0.01 eV (0.9%), a wider cell (where the site was the same) by 0.01 eV (0.9%), and more held layers by 0.04 eV (2.9%), where the percentages are of those energies' mean size.", "method": "Plane-wave PAW DFT in our DFT code. rev-vdW-DF2 made the structures and vibrations, from starts that learned potentials proposed, and r²SCAN+rVV10, optB88-vdW and RPBE are single points on those structures. optB88-vdW is close kin to rev-vdW-DF2, so their agreement shows little, and RPBE has no dispersion, so it binds large fragments too weakly. A star marks what is adsorbed. Each fragment is alone in its cell on a clean face, where a film that grows is crowded and rough. Energies are electronic, with no zero-point energy unless they say so. The slab is Al60Ni30, with its lowest 50 atoms held, in a cell of 1.21 nm² by 27.5 Å, with a dipole correction. Its k-mesh is 2×2 shifted for structures and 3×3 for energies, which are extrapolated from a Gaussian smearing of 0.2 eV. Each energy had a search for lower electronic states. rev-vdW-DF2's also tested for a magnet, and the other methods have spin only where it found one. Wavenumbers are with the slab held still, so by the reduced mass the stretch of a bond to one of its atoms is too low, by up to about half where that atom is much the lighter. Reactants and products are each at their lowest found, and apart, from runs that aren't among those timed here. Atoms count as bonded within 1.22 times the sum of their covalent radii plus 0.1 Å, and hollows of different stacking aren't told apart.", "search": "The learned potential PET-MAD began 32 scans, and refined the lowest, which it also tried at 24 other places. Another learned potential climbed from 32 copies of the lowest tops. DFT tried 3 of the lowest paths, and a lower one may exist. Moves between sites and conformers are taken to be faster than the step. One calculator jumped between all these structures, which is the likely cause of any warning on its trajectory's energy.", "known_errors": ["Against 15 barriers of small molecules on Ru, Rh, Ir and NiAl, derived from measurements (three are those of functionals that match molecular beams, one of them RPBE), the mean absolute error was 0.41 eV (46% of the mean size) in rev-vdW-DF2, 0.50 (55%) in r²SCAN+rVV10, 0.35 (39%) in optB88-vdW and 0.16 (18%) in RPBE. On average rev-vdW-DF2 put the 7 from the gas 0.56 eV (77%) too low, the 5 splittings on the surface 0.29 eV (31%) too low and the 3 recombinations 0.28 eV (22%) too high. In rev-vdW-DF2, 29 differences between them of over 0.2 eV (0.87 on average) were 58% off, and 86% had the right sign. So rev-vdW-DF2 missed our pass mark (0.2 eV and 25%, with differences under 50% off and 85% right in sign). RPBE met it. Trends between faces are barely tested. No measured case had a halogen, a precursor or a large ligand, or was on Mo or a silicide.", "In all 26 whole reactions that were checked against tabulated enthalpies (of metal halides, carbonyls and RuO₄), all four methods put the way from the gaseous precursor to the film too far uphill, by a mean 1.6 to 1.9 eV a molecule (47% to 57% of the mean size). Their spread doesn't show this error, and how it's shared among the steps is unknown.", "A random 162 steps were searched again on PET-MAD alone, about three times as hard and from another seed. In rev-vdW-DF2 its top was over 0.1 eV lower (about 14% of a typical barrier) in 24, and that much higher in 11. Only 10 of the lower ones were converged saddles that lead to the products, and those were at most 0.5 eV lower.", "As a test of the program alone, VASP made r²SCAN+rVV10 single points on the same structures for 1099 steps of smaller fragments without spin. Its barriers differed from our DFT code's by a mean 0.004 eV (0.6% of their mean size), and by at most 0.03."], "outcome": "The top is a saddle that was converged on DFT's forces, with a negative curvature along its mode. DFT relaxations from its two sides gave the structures before and after it. Those could stop at 0.05 eV/Å, so either may be a shelf and no true minimum. It's the highest point of a path of several stages, not all of which DFT followed.", "top_above_the_reactants_eV": {"r²SCAN+rVV10": 1.42, "optB88-vdW": 1.24, "RPBE": 1.29}, "reaction_energy_eV": {"rev-vdW-DF2": -0.03, "r²SCAN+rVV10": 0.01, "optB88-vdW": 0.02, "RPBE": -0.19, "range": "0.21 eV, of values near zero (0.05 eV without RPBE)", "signs": "too near zero to tell"}, "rates": {"about": "By transition-state theory, at kT/h over the highest in free energy of the top and the two sides, with no tunnelling, diffusion or count of equivalent paths. Where two fragments meet, a constant is per site, and is to be multiplied by both coverages. The adsorbate's atoms vibrate harmonically on a rigid slab, with imaginary modes and those under 50 cm⁻¹ raised to that, which understates the entropy of what is loosely bound.", "°C": [200, 300, 400], "forward": {"rev-vdW-DF2_zero_point_change_to_the_top_eV": -0.04, "rev-vdW-DF2_prefactor_over_the_top_at_300_°C_per_s": "5.0e+12", "log10_rate_constant_per_s": {"rev-vdW-DF2": [0.0, 2.3, 3.8], "r²SCAN+rVV10": [-2.0, 0.6, 2.4], "optB88-vdW": [-0.1, 2.2, 3.8], "RPBE": [-0.6, 1.8, 3.4], "range": [2.0, 1.7, 1.4], "range_without_RPBE": [2.0, 1.7, 1.4]}}, "backward": {"rev-vdW-DF2_zero_point_change_to_the_top_eV": -0.02, "rev-vdW-DF2_prefactor_over_the_top_at_300_°C_per_s": "4.0e+12", "log10_rate_constant_per_s": {"rev-vdW-DF2": [-0.7, 1.6, 3.3], "r²SCAN+rVV10": [-2.3, 0.3, 2.2], "optB88-vdW": [-0.3, 2.0, 3.6], "RPBE": [-3.0, -0.3, 1.6], "range": [2.7, 2.3, 2.0], "range_without_RPBE": [2.0, 1.7, 1.4]}}}, "in_rev-vdW-DF2": {"apart": {"Al(dmap)Cl*": "Al to 2 Al; O to 1 Al", "AlCl*": "Al to 4 Al", "dmap*": "O to 2 Al; N to 1 Al"}, "along_the_path": {"before": {"eV_against_the_top_on_the_structures_mesh": -0.31, "parting_Al1–O8_Å": 1.9, "bonded": "Al to 3 Al; O to 1 Al"}, "top": {"eV_against_the_top_on_the_structures_mesh": 0.0, "parting_Al1–O8_Å": 2.55, "bonded": "Al to 2 Al; O to 1 Al; N to 1 Al"}, "after": {"eV_against_the_top_on_the_structures_mesh": -0.76, "parting_Al1–O8_Å": 4.4, "bonded": "Al to 4 Al; O to 1 Al; N to 1 Al"}}, "at_the_top": {"bonds_to_the_slab_Å": {"Al1–Al(s)": [2.52, 2.53], "O8–Al(s)": [1.82], "N12–Al(s)": [2.42]}, "own_bonds_Å": {"C2–C6": 1.52, "C6–O8": 1.42, "C6–C9": 1.52, "C9–N12": 1.49, "N12–C13": 1.48, "N12–C17": 1.48, "Al1–Cl21": 2.16}, "bader_charge_e": "not given, as its basins were doubtful", "work_function_eV": {"clean": 3.87, "with_it": 3.68}, "largest_move_of_a_slab_atom_Å": 0.42, "wavenumbers_cm-1": "141i 50 56 65 85 94 118 130 165 173 193 209 220 236 264 315 326 340 391 444 462 492 499 536 809 865 901 924 976 1003 1062 1068 1073 1128 1150 1165 1213 1269 1308 1350 1352 1363 1380 1405 1412 1419 1425 1431 1437 1438 1441 2878 2899 2904 2906 2923 2931 2975 2990 2993 3005 3019 3038", "structure_Å": "Al1 0.00 0.00 1.97; C2 4.21 -0.74 3.56; H3 3.71 -1.72 3.59; H4 4.66 -0.56 4.55; H5 5.02 -0.79 2.81; C6 3.20 0.34 3.20; H7 2.41 0.35 3.98; O8 2.55 0.08 1.96; C9 3.87 1.71 3.17; H10 4.20 1.96 4.20; H11 4.78 1.66 2.54; N12 3.04 2.82 2.64; C13 1.74 2.90 3.34; H14 1.20 3.80 2.99; H15 1.89 2.97 4.43; H16 1.12 2.03 3.12; C17 3.77 4.07 2.96; H18 4.77 4.05 2.52; H19 3.86 4.17 4.06; H20 3.23 4.94 2.56; Cl21 -0.25 -0.42 4.07; Al(s) 0.66 -1.18 -0.17; Al(s) -0.17 1.79 0.21; Al(s) 3.17 -0.28 0.29; Al(s) 2.70 2.63 0.25"}}, "run_times": ["a search for a fragment's poses with the learned potential PET-MAD (111 atoms): 1,269 s on 16 vCPUs (Intel Xeon).", "a search for a step's saddles with the learned potential PET-MAD (111 atoms): 2,196 s on 16 vCPUs (Intel Xeon).", "rev-vdW-DF2 search for a saddle and its ends in our DFT code, with the learned potential PET-MAD choosing the steps, 2 runs (111 atoms): 653 to 1,125 s each on 16 vCPUs (AMD EPYC).", "rev-vdW-DF2 relaxation of a slab in our DFT code (90 atoms): 31 s on 16 vCPUs (AMD EPYC).", "rev-vdW-DF2 single point on a slab in our DFT code, with a search for lower electronic states, 3 runs (90 to 111 atoms): 22 to 610 s each on 16 vCPUs (AMD EPYC, Intel Xeon).", "r²SCAN+rVV10 single point on a slab in our DFT code, with a search for lower electronic states, 2 runs (90 to 111 atoms): 161 to 209 s each on 16 vCPUs (AMD EPYC, Intel Xeon).", "optB88-vdW single point on a slab in our DFT code, with a search for lower electronic states, 2 runs (90 to 111 atoms): 49 to 123 s each on 16 vCPUs (AMD EPYC, Intel Xeon).", "RPBE single point on a slab in our DFT code, with a search for lower electronic states, 2 runs (90 to 111 atoms): 130 to 205 s each on 16 vCPUs (Intel Xeon).", "searches for saddles and their ends with a learned potential, and not DFT (111 atoms): 26 s on one shared H100.", "rev-vdW-DF2 force constants of an adsorbate by finite differences in our DFT code, 4 runs (111 atoms): 826 to 1,403 s each on 16 vCPUs (AMD EPYC, Intel Xeon)."]}